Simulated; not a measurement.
{"formula": "Co5Si", "space_group": "P4/mmm", "property": "plasma frequency and Fermi velocity", "method": {"name": "r²SCAN", "program": "The DFT code and BoltzTraP2 26.3.1", "known_error": "In our tests on 28 metals, its plasma frequencies missed the measured ones by 13% in the median and were mostly too high, most of all in the magnets Fe and FeSn, at 1.7 and 2.6 times the measured."}, "notes": ["BoltzTraP2 interpolated the bands from 300 irreducible k-points. The sums over the Fermi surface are at 300 K, without spin–orbit coupling. The plasma frequency is Drude's, unscreened. All electrons are taken to have one mean free path λ, which isn't calculated. Correlations that make electrons heavier are left out.", "These are the figures of the magnetic order that is given, and can change much with that order.", "The remaining notes are on the crystal's structure and ground state.", "r²SCAN puts the magnetic metals Cr, Fe and Co too low in energy beside many of their compounds, so one that has been made can seem unstable, most of all where that element is among its competing phases.", "r²SCAN can give a metal moments that are too large, or that the real one lacks, and can choose the wrong order."], "values": {"plasma_frequency_eV": 5.52, "rms_fermi_velocity_1e5_m_per_s": 4.59, "resistivity_times_mean_free_path_1e-16_ohm_m2": 8.75, "lowest_plasma_frequency_eV": 5.14, "highest_plasma_frequency_eV": 5.71, "resistivity_times_mean_free_path_along_best_axis_1e-16_ohm_m2": 7.07, "resistivity_times_mean_free_path_along_worst_axis_1e-16_ohm_m2": 16.7, "spin_polarisation_of_current_percent": 42}, "structure": {"cell": {"a": 2.654, "c": 9.108}, "sites": [["Co", "1a", 0, 0, 0], ["Co", "2g", 0, 0, 0.3491], ["Co", "2h", 0.5, 0.5, 0.173], ["Si", "1d", 0.5, 0.5, 0.5]], "relaxed_in": "r²SCAN", "starting_structure": "a calculated one from the Alexandria database"}, "ground_state": {"method": "r²SCAN", "program": "dft", "energy_above_hull_meV_per_atom": 58, "magnetic_order": "ferromagnetic"}, "notes_on_the_results": {"notes": ["The plasma frequency is 5.71 eV in the ab plane and 5.14 along c, with a root mean square of 5.52.", "The resistivity times λ is 7.07 × 10⁻¹⁶ Ω m² in the ab plane and 16.7 along c, with a harmonic mean of 8.75.", "The mean plasma frequency is 4.65 eV for the majority spin and 2.98 eV for the minority spin, which add in squares. In these sums the two spins have 0.16 and 0.43 states per eV and atom, with root-mean-square velocities of 7.38 and 2.90 × 10⁵ m/s. With one relaxation time, the current's spin polarisation is 42%, in favour of the majority spin."]}, "run_times": {"this_property": ["r²SCAN single point with band energies (6 atoms, 1,352 k-points, bands at 126 k-points, spin-polarised): 22 s on 4 vCPUs (AMD EPYC).", "r²SCAN single point with band energies, 2 runs (6 atoms, 1,352 k-points, spin-polarised): 10 s (bands at 300 k-points) and 15 s (bands at 320 k-points) on 16 vCPUs (AMD EPYC).", "BoltzTraP2, band interpolation and Boltzmann transport, 2 runs (6 atoms, 14 bands): 24 s (126 irreducible k-points) and 25 s (300 irreducible k-points) on 4 vCPUs (AMD EPYC).", "Together these used 11 vCPU-minutes."]}}